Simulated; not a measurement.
{"formula": "TiNi2Ir", "space_group": "P4/mmm", "property": "relaxed structure and formation energy", "method": {"name": "r²SCAN", "program": "dft", "known_error": "On magnetic metals in our tests, it missed measured formation enthalpies by 0.08 eV per atom and volumes by 2% on average. Its competing phases and elements may have used any of our builds. Put on one zero, their energies agreed within 0.13 meV per atom in nine of ten, but about one magnetic run in fifty ended in another state."}, "notes": ["A learned potential took the relaxation's first steps, and DFT finished it. No distortion of lower symmetry was looked for, except any that an order of spins or orbitals brings, so the crystal may be unstable against one.", "The values with spin–orbit coupling rest on a further run, with no atom moved and the spins started along c. All the others leave it out.", "The hull is built from a list of measured and predicted phases of these elements, in the same method. Most of those were relaxed by a learned potential and then loosely by DFT, which in a few left the potential's cell as it was.", "In our tests the cohesive energies of 22 transition metals missed by 0.4 eV per atom on average, and a compound carries its elements' errors in proportion.", "The states at the Fermi level are averaged over about 0.1 eV.", "The formation energy is relative to ω-Ti (lower in r²SCAN than its usual form), ferromagnetic fcc Ni and fcc Ir.", "Our list of phases has no other structure of this formula, so none was compared."], "caution": "Some of these results are doubtful; see the notes after them.", "structure": {"cell": {"a": 3.64, "c": 3.766}, "sites": [["Ti", "1a", 0, 0, 0], ["Ni", "2e", 0, 0.5, 0.5], ["Ir", "1c", 0.5, 0.5, 0]], "relaxed_in": "r²SCAN", "before_relaxation": {"source": "a calculated one from the Alexandria database", "space_group": "P4/mmm", "cell": {"a": 3.682, "c": 3.773}, "sites": [["Ti", "1a", 0, 0, 0], ["Ni", "2e", 0, 0.5, 0.5], ["Ir", "1c", 0.5, 0.5, 0]]}}, "values": {"formation_energy_eV_per_atom": -0.587, "energy_above_hull_meV_per_atom": 0, "cohesive_energy_eV_per_atom": 5.87, "band_gap_eV": 0.0, "states_at_fermi_level_per_eV_per_atom": 0.52, "unenhanced_sommerfeld_coefficient_mJ_per_K2_per_mol_of_atoms": 1.22, "density_g_per_cm3": 11.9, "volume_Å3_per_atom": 12.47, "magnetic_order": "ferromagnetic", "kind_of_order_is_decided_in_this_method": true, "net_moment_μB_per_formula_unit": 0.63, "formation_energy_with_spin_orbit_eV_per_atom": -0.584, "band_gap_with_spin_orbit_eV": 0.0, "states_at_fermi_level_with_spin_orbit_per_eV_per_atom": 0.54, "dimensions_of_bonding": 3, "is_polar": false, "nearest_neighbours_Å": {"Ni–Ni": 2.57, "Ti–Ir": 2.57}, "neighbours": {"Ti": "4 Ir at 2.57 Å and 8 Ni at 2.62 Å [cuboctahedron]", "Ni": "4 Ni at 2.57 Å, 4 Ti at 2.62 Å and 4 Ir at 2.62 Å [cuboctahedron]", "Ir": "4 Ti at 2.57 Å and 8 Ni at 2.62 Å [cuboctahedron]"}, "shortest_distances_of_other_pairs_Å": {"Ti–Ti": 3.64, "Ir–Ir": 3.64}, "lowest_mixture_of_other_formulas": [{"formula": "Ti4Ni7Ir5", "space_group": "P-4m2", "share_of_atoms": 0.8, "formation_energy_eV_per_atom": -0.609, "structure_is_from": "our own calculations"}, {"formula": "TiNi3", "space_group": "P6_3/mmc", "share_of_atoms": 0.2, "formation_energy_eV_per_atom": -0.465, "structure_is_from": "the Materials Project"}], "energy_above_that_mixture_meV_per_atom": -7}, "notes_on_the_results": {"notes": ["The relaxed crystal is itself among the listed phases, one from Alexandria.", "DFT often gives a metal weak moments that the real one lacks, so this one's may not be real."]}, "run_times": {"relaxation_and_ground_state": ["The learned potential PET-OMat, first guess at the structure, which DFT may not use (4 atoms): 9 s on 4 vCPUs (Intel Xeon).", "r²SCAN single point, 6 runs: from 5 s (4 atoms, 864 k-points, light settings) to 23 s (8 atoms, 432 k-points, spin-polarised, light settings) on 4 vCPUs (AMD EPYC), summing to 81 s.", "r²SCAN relaxation, 2 runs (4 atoms, 686 k-points, 5 steps): 9 s and 14 s (spin-polarised) on 4 vCPUs (AMD EPYC).", "r²SCAN relaxation, 2 runs (4 atoms, 4,056 k-points, 4 steps): 10 s and 15 s (spin-polarised) on 16 vCPUs (AMD EPYC).", "r²SCAN single point, 3 runs (spin-polarised, light settings): from 26 s (8 atoms, 432 k-points) to 55 s (4 atoms, 864 k-points) on 4 vCPUs (AMD EPYC), summing to 2.2 min.", "r²SCAN single point with band energies (4 atoms, 4,056 k-points, bands at 370 k-points, spin-polarised): 12 s on 16 vCPUs (AMD EPYC).", "r²SCAN single point with density of states (4 atoms, 2,662 k-points, spin-polarised): 23 s on 4 vCPUs (AMD EPYC).", "r²SCAN+SOC single point with density of states (4 atoms, 2,662 k-points): 20 s on 16 vCPUs (AMD EPYC).", "Together these used 33 vCPU-minutes."]}}